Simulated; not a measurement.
{"formula": "CaLa2Cu2", "space_group": "P4/mbm", "property": "Bader charges", "method": {"name": "r²SCAN, with Bader's analysis of the density", "program": "our DFT code", "known_error": "In our tests on over 100 crystals, our DFT code's and VASP's mean charges of an element differed by 0.01 e in the median, and by about 0.3 e at most, in perchlorates, where our DFT code's match a calculation with all the electrons."}, "notes": ["A Bader charge is not an oxidation state: in a salt it's usually smaller, and in an alloy it also counts how the atoms share the space.", "Our own script averages the atoms' charges, and gives any maximum of the density on a bond between two like atoms of a non-metal or metalloid to those atoms.", "Electrons between the atoms, as in an electride, count as an atom's unless the density has a maximum there."], "values": {"mean_charges_e": {"Ca": 0.91, "La": 1.0, "Cu": -1.45}, "mean_basin_volumes_Å3": {"Ca": 21.1, "La": 28.6, "Cu": 28.9}}, "structure": {"cell": {"a": 8.308, "c": 3.943}, "sites": [["Ca", "2a", 0, 0, 0], ["La", "4h", 0.1574, 0.6574, 0.5], ["Cu", "4g", 0.3809, 0.8809, 0]], "relaxed_in": "r²SCAN", "starting_structure": "a calculated one from the Alexandria database"}, "ground_state": {"method": "r²SCAN", "program": "our DFT code", "energy_above_hull_meV_per_atom": 49, "magnetic_order": "none"}, "run_times": {"this_property": ["Our DFT code, r²SCAN single point with Bader charges (10 atoms, 350 k-points): 33 s on 4 vCPUs (AMD EPYC)."]}}